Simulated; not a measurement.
{"formula": "LaCr2C2", "space_group": "I4/mmm", "property": "relaxed structure and formation energy", "method": {"name": "r²SCAN", "program": "dft", "known_error": "On magnetic metals in our tests, it missed measured formation enthalpies by 0.08 eV per atom and volumes by 2% on average. Its competing phases and elements may have used any of our builds. Put on one zero, their energies agreed within 0.13 meV per atom in nine of ten, but about one magnetic run in fifty ended in another state."}, "notes": ["A learned potential took the relaxation's first steps, and DFT finished it. No distortion of lower symmetry was looked for, except any that an order of spins or orbitals brings, so the crystal may be unstable against one.", "The hull is built from a list of measured and predicted phases of these elements, in the same method. Most of those were relaxed by a learned potential and then loosely by DFT, which in a few left the potential's cell as it was.", "In our tests the cohesive energies of 22 transition metals missed by 0.4 eV per atom on average, and a compound carries its elements' errors in proportion.", "The states at the Fermi level are averaged over about 0.1 eV.", "Our list of phases has no other structure of this formula, so none was compared.", "r²SCAN puts the magnetic metals Cr, Fe and Co too low in energy beside many of their compounds, so one that has been made can seem unstable, most of all where that element is among its competing phases. In our tests, the formation energies of CoSb, Co₂P, Zr₂Co, HfCo₂, FeGe, FeSi and Cr₃Si lay about 0.1 to 0.2 eV per atom above measured ones, but those of Pt's alloys with Cr or Fe (CrPt₃, FePt, FePt₃ and Fe₃Pt) lay about as far below.", "r²SCAN can give a metal moments that are too large, or that the real one lacks, and can choose the wrong order."], "structure": {"cell": {"a": 3.435, "c": 11.188}, "sites": [["La", "2a", 0, 0, 0], ["Cr", "4d", 0, 0.5, 0.25], ["C", "4e", 0, 0, 0.3475]], "relaxed_in": "r²SCAN", "before_relaxation": {"source": "a calculated one from the Alexandria database", "space_group": "I4/mmm", "cell": {"a": 3.428, "c": 11.159}, "sites": [["La", "2a", 0, 0, 0], ["Cr", "4d", 0, 0.5, 0.25], ["C", "4e", 0, 0, 0.3477]]}}, "values": {"formation_energy_eV_per_atom": -0.12, "energy_above_hull_meV_per_atom": 88, "cohesive_energy_eV_per_atom": 5.35, "band_gap_eV": 0.0, "states_at_fermi_level_per_eV_per_atom": 0.41, "unenhanced_sommerfeld_coefficient_mJ_per_K2_per_mol_of_atoms": 0.97, "density_g_per_cm3": 6.72, "volume_Å3_per_atom": 13.2, "magnetic_order": "antiferromagnetic", "kind_of_order_is_decided_in_this_method": true, "net_moment_μB_per_formula_unit": 0.0, "dimensions_of_bonding": 3, "is_polar": false, "nearest_neighbours_Å": {"Cr–C": 2.03, "La–C": 2.97}, "neighbours": {"La": "8 C at 2.97 Å, 8 Cr at 3.28 Å and 4 La at 3.43 Å [LaC₈ cube]", "Cr": "4 C at 2.03 Å, 4 Cr at 2.43 Å and 4 La at 3.28 Å [CrC₄ tetrahedron, angles 107 to 115°]", "C": "4 Cr at 2.03 Å and 4 La at 2.97 Å"}, "lowest_mixture_of_other_formulas": [{"formula": "La3Cr2C6", "space_group": "P6_3/m", "share_of_atoms": 0.733, "formation_energy_eV_per_atom": -0.283, "structure_is_by_analogy": true}, {"formula": "Cr", "share_of_atoms": 0.267}], "energy_above_that_mixture_meV_per_atom": 88}, "notes_on_the_results": {"notes": ["Through its 8 C, La shares faces with 4 La, edges with 4 La and 8 Cr, and corners with 16 Cr. Through its 4 C, Cr shares edges with 4 La and 4 Cr, and corners with 8 La and 4 Cr (Cr–C–Cr 115°).", "The formation energy is relative to double hcp La, antiferromagnetic bcc Cr and graphite."]}, "run_times": {"relaxation_and_ground_state": ["The learned potential PET-OMat, first guess at the structure, which DFT may not use (5 atoms): 10 s on 4 vCPUs (Intel Xeon).", "r²SCAN single point, 27 runs: from 4 s (5 atoms, 512 k-points, spin-polarised, light settings) to 19 s (5 atoms, 1,200 k-points, spin-polarised) on 4 vCPUs (AMD EPYC), summing to 5.3 min.", "r²SCAN single point, 3 runs (spin-polarised, light settings): from 10 s (10 atoms, 288 k-points) to 10 s (20 atoms, 128 k-points) on 16 vCPUs (AMD EPYC), summing to 30 s.", "r²SCAN relaxation, 6 runs (5 atoms, spin-polarised, 7 steps): from 10 s to 21 s (both of those: 576 k-points) on 4 vCPUs (AMD EPYC), summing to 79 s.", "r²SCAN relaxation, 4 runs (spin-polarised): from 12 s to 17 s (both of those: 5 atoms, 1,728 k-points, 5 steps) on 16 vCPUs (AMD EPYC), summing to 60 s.", "r²SCAN single point with band energies (5 atoms, 1,200 k-points, bands at 283 k-points, spin-polarised): 14 s on 16 vCPUs (AMD EPYC).", "Together these used 55 vCPU-minutes."]}}